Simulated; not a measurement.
{"material": "amorphous Ti₀.₇Hf₀.₃O₁.₄₅N₀.₃₆ on InGaSb₂", "family": "amorphous insulators on silicon, germanium and other cubic channels", "design": {"channel": "InGaSb2", "host": "Ti", "guest": "Hf", "share": 0.3, "nitrogen": 0.2}, "what": "one periodic stack of amorphous Ti₀.₇Hf₀.₃O₁.₄₅N₀.₃₆ and InGaSb₂(001), with two interfaces", "formula": "Ga24Hf18In24Ti42N24O96Sb40", "method": "A stack is periodic, with two abrupt interfaces on InGaSb₂(001), and has no native oxide, interlayer, hydrogen or fixed charge. Both of the channel's faces end in Ga and In. The insulator has just enough extra anions to take the electrons of the faces' cut bonds. The channel is an unstrained, ordered cell of eight atoms, and not a random alloy. The insulator was melted and quenched between the faces by the learned potential PET-MAD, with every mass set to 25 u, under restraints that keep the channel whole, its back bonds free of anions, the anions apart and the film unpolarised. Then r²SCAN relaxed it for up to about eight steps at one k-point, with the channel's inner planes held, and lined up the two sides by the potentials at their atoms. The insulator's edges are medians over 6 cells of the glass alone, which PET-MAD quenched and r²SCAN relaxed. They are from PBE0 with 1/ε∞ of exact exchange, in one snapshot of PET-MAD's zero-point and 300 K vibrations. The channel's edges are HSE06's at r²SCAN's lattice, with the valence edge raised as spin–orbit coupling raises r²SCAN's. The code is our DFT code, but for the channel's lattice and spin–orbit shift and the glass's ε∞, which are VASP's.", "check_against_measurements": {"summary": "This method failed its check, against internal photoemission from one group on 12 channels and photoemission from seven groups on silicon. Between channels, a change in the insulator's conduction edge over the channel's valence edge was 0.68 eV off (root mean square), where 0.5 was allowed and predicting no change gives 0.70. A change of insulator was 0.69 eV off for electrons, against 0.64, and 0.87 for holes, against 0.92. Without silica, both were about twice as far off as predicting no change. Against internal photoemission, the conduction edges of insulators other than silica lay 0.5 eV too low on silicon, on average, and 0.5 eV too high on germanium. Barriers for holes were 0.7 eV too high on average, and Al₂O₃'s and HfO₂'s on silicon 0.9 to 2.3 eV too high. Nine of the alloy channels weren't compared, SiGe among them. The channel's gap, which the barrier for electrons subtracts, is unchecked, as are the density, the permittivity and the bonds.", "properties": {}}, "caveats": ["The potential feels no long-range field, and it sets where the ions near the interface end up, and so the interface's dipole. Melting eight pairs again in r²SCAN moved their mean barriers by up to 0.7 eV, and the standard errors leave that out.", "A stack has a gap if r²SCAN gives it over 0.3 eV at its one k-point. The others are averaged in, and the mean is unsound if they are the majority.", "By our own rule, a cell is partly crystallised if its cations' strongest Bragg peak is over half a perfect crystal's. Glassy ones have 0.15 to 0.4 of it, and some lie between.", "The hybrid's gaps of these glasses can miss those of real films by about 2 eV either way. Silica's is 9.9 eV against a measured 8.9 (Afanas'ev and Stesmans, 2000)."], "caution": "Some of these results are doubtful; see the notes after them.", "this_stack": {"electron_barrier_ev": 1.131, "hole_barrier_ev": 2.469, "r2scan_gap_at_one_k_point_ev": 0.602}, "mean_of_all_stacks": {"electron_barrier_ev": 1.281, "hole_barrier_ev": 2.321, "percent_with_a_gap": 100.0}, "partly_crystallised": false, "strongest_bragg_peak_of_the_cations": 0.19, "mean_atom_of_the_channel_faces": {"bonds_to_insulator_anions": 2.062, "bonds_to_insulator_cations": 0.25, "bonds_along_the_face": 0.0, "share_with_under_four_bonds": 0.062}, "largest_force_left_ev_angstrom": 0.085, "quench_ps": 13.8, "structure_from_learned_potential": {"lattice_angstrom": [[12.697, 0.0, 0.0], [0.0, 12.697, 0.0], [0.0, 0.0, 31.916]], "sites_fractional": [["Ga", 0.9629, 0.0379, 0.5325], ["In", 0.276, 0.2792, 0.4933], ["Ga", 0.9466, 0.4764, 0.5042], ["In", 0.2386, 0.8132, 0.4996], ["Ga", 0.4666, 0.9865, 0.502], ["In", 0.7449, 0.2634, 0.4755], ["Ga", 0.434, 0.5119, 0.501], ["In", 0.8253, 0.7944, 0.5032], ["Sb", 0.1008, 0.3764, 0.4542], ["Sb", 0.3868, 0.1268, 0.4466], ["Sb", 0.0933, 0.9041, 0.4454], ["Sb", 0.3559, 0.6502, 0.4489], ["Sb", 0.588, 0.3961, 0.4455], ["Sb", 0.8946, 0.1095, 0.4536], ["Sb", 0.6198, 0.87, 0.4579], ["Sb", 0.8899, 0.6282, 0.4487], ["Ga", 0.0016, 0.2472, 0.4007], ["In", 0.2487, 0.9992, 0.398], ["Ga", 0.0102, 0.7543, 0.3982], ["In", 0.2427, 0.4991, 0.4012], ["Ga", 0.5018, 0.2537, 0.3967], ["In", 0.7459, 0.9923, 0.4018], ["Ga", 0.5038, 0.7484, 0.4021], ["In", 0.7468, 0.5025, 0.3996], ["Sb", 0.1164, 0.125, 0.3481], ["Sb", 0.3836, 0.375, 0.3481], ["Sb", 0.1164, 0.625, 0.3481], ["Sb", 0.3836, 0.875, 0.3481], ["Sb", 0.6164, 0.125, 0.3481], ["Sb", 0.8836, 0.375, 0.3481], ["Sb", 0.6164, 0.625, 0.3481], ["Sb", 0.8836, 0.875, 0.3481], ["Ga", 0.0, 0.0, 0.2984], ["In", 0.25, 0.25, 0.2984], ["Ga", 0.0, 0.5, 0.2984], ["In", 0.25, 0.75, 0.2984], ["Ga", 0.5, 0.0, 0.2984], ["In", 0.75, 0.25, 0.2984], ["Ga", 0.5, 0.5, 0.2984], ["In", 0.75, 0.75, 0.2984], ["Sb", 0.1164, 0.375, 0.2486], ["Sb", 0.3836, 0.125, 0.2486], ["Sb", 0.1164, 0.875, 0.2486], ["Sb", 0.3836, 0.625, 0.2486], ["Sb", 0.6164, 0.375, 0.2486], ["Sb", 0.8836, 0.125, 0.2486], ["Sb", 0.6164, 0.875, 0.2486], ["Sb", 0.8836, 0.625, 0.2486], ["Ga", 0.0, 0.25, 0.1989], ["In", 0.25, 0.0, 0.1989], ["Ga", 0.0, 0.75, 0.1989], ["In", 0.25, 0.5, 0.1989], ["Ga", 0.5, 0.25, 0.1989], ["In", 0.75, 0.0, 0.1989], ["Ga", 0.5, 0.75, 0.1989], ["In", 0.75, 0.5, 0.1989], ["Sb", 0.1164, 0.125, 0.1492], ["Sb", 0.3836, 0.375, 0.1492], ["Sb", 0.1164, 0.625, 0.1492], ["Sb", 0.3836, 0.875, 0.1492], ["Sb", 0.6164, 0.125, 0.1492], ["Sb", 0.8836, 0.375, 0.1492], ["Sb", 0.6164, 0.625, 0.1492], ["Sb", 0.8836, 0.875, 0.1492], ["Ga", 0.9968, 0.001, 0.0973], ["In", 0.245, 0.2539, 0.1018], ["Ga", 0.994, 0.5079, 0.1005], ["In", 0.2615, 0.7385, 0.0963], ["Ga", 0.5045, 0.9959, 0.1006], ["In", 0.7552, 0.242, 0.0963], ["Ga", 0.5022, 0.4999, 0.0967], ["In", 0.7527, 0.7492, 0.098], ["Sb", 0.1257, 0.3937, 0.0539], ["Sb", 0.3823, 0.1252, 0.0581], ["Sb", 0.134, 0.8802, 0.0504], ["Sb", 0.4002, 0.6237, 0.0408], ["Sb", 0.607, 0.3611, 0.0464], ["Sb", 0.8776, 0.1117, 0.0433], ["Sb", 0.6128, 0.8694, 0.0488], ["Sb", 0.8881, 0.6292, 0.0452], ["Ga", 0.0128, 0.2594, 0.0134], ["In", 0.2968, 0.9804, 0.002], ["Ga", 0.0361, 0.7475, 0.0013], ["In", 0.2988, 0.4492, 0.0013], ["Ga", 0.472, 0.2333, 0.9967], ["In", 0.6918, 0.0031, 0.9854], ["Ga", 0.5057, 0.7741, 0.9838], ["In", 0.7519, 0.486, 0.0029], ["O", 0.3839, 0.4066, 0.6116], ["O", 0.5854, 0.2995, 0.8483], ["Ti", 0.6681, 0.3982, 0.8975], ["O", 0.4922, 0.9599, 0.6254], ["N", 0.3683, 0.3142, 0.9656], ["Ti", 0.6655, 0.4022, 0.6592], ["O", 0.0725, 0.3104, 0.5873], ["O", 0.7113, 0.8835, 0.8425], ["N", 0.319, 0.0753, 0.9442], ["Hf", 0.8637, 0.2221, 0.8424], ["O", 0.911, 0.9135, 0.8672], ["N", 0.3366, 0.4169, 0.524], ["O", 0.4792, 0.6765, 0.6372], ["Hf", 0.1423, 0.8782, 0.7485], ["Ti", 0.9018, 0.8963, 0.7312], ["O", 0.3347, 0.5604, 0.7665], ["Hf", 0.2877, 0.0896, 0.7849], ["Ti", 0.2764, 0.4004, 0.5758], ["O", 0.5323, 0.4489, 0.9206], ["O", 0.3749, 0.9111, 0.8989], ["Ti", 0.1737, 0.1857, 0.5997], ["O", 0.1287, 0.6112, 0.6927], ["O", 0.7629, 0.437, 0.9425], ["O", 0.6227, 0.8094, 0.6728], ["Ti", 0.1993, 0.5957, 0.741], ["Ti", 0.9289, 0.9199, 0.9256], ["Hf", 0.5896, 0.6257, 0.5882], ["Hf", 0.0247, 0.1348, 0.7678], ["Ti", 0.0131, 0.6878, 0.673], ["Hf", 0.2997, 0.0047, 0.6876], ["O", 0.2419, 0.6343, 0.8331], ["Ti", 0.8979, 0.2455, 0.6886], ["O", 0.4125, 0.4914, 0.6901], ["Ti", 0.9235, 0.5855, 0.7672], ["O", 0.9376, 0.0762, 0.8215], ["O", 0.6762, 0.2731, 0.5367], ["N", 0.586, 0.7046, 0.9418], ["Hf", 0.7682, 0.394, 0.5666], ["Ti", 0.3554, 0.4287, 0.7371], ["N", 0.7355, 0.911, 0.6049], ["Ti", 0.8205, 0.966, 0.8175], ["O", 0.9602, 0.0545, 0.9387], ["O", 0.4172, 0.6024, 0.8825], ["O", 0.7828, 0.2958, 0.8894], ["O", 0.1098, 0.8067, 0.8127], ["Ti", 0.5986, 0.9372, 0.5821], ["N", 0.6475, 0.1951, 0.7591], ["N", 0.926, 0.8873, 0.7885], ["O", 0.4507, 0.3523, 0.7722], ["O", 0.1366, 0.4044, 0.8334], ["Hf", 0.3962, 0.8057, 0.7428], ["O", 0.951, 0.6501, 0.821], ["O", 0.8981, 0.4783, 0.8751], ["Ti", 0.5154, 0.5879, 0.6813], ["Ti", 0.4402, 0.3241, 0.6539], ["N", 0.9806, 0.1517, 0.6458], ["O", 0.1181, 0.6412, 0.9809], ["N", 0.6491, 0.015, 0.6917], ["O", 0.0135, 0.7938, 0.717], ["N", 0.8759, 0.1756, 0.7404], ["Hf", 0.5775, 0.1352, 0.8327], ["O", 0.0292, 0.9249, 0.6058], ["N", 0.3002, 0.9452, 0.7506], ["O", 0.0201, 0.4671, 0.9407], ["O", 0.6503, 0.3317, 0.6091], ["Ti", 0.588, 0.826, 0.8119], ["O", 0.2385, 0.7411, 0.7444], ["Ti", 0.9077, 0.3764, 0.9188], ["O", 0.9045, 0.7499, 0.6361], ["Hf", 0.0497, 0.0029, 0.6577], ["Ti", 0.0223, 0.1831, 0.9334], ["N", 0.1313, 0.7495, 0.5484], ["O", 0.594, 0.9377, 0.9309], ["O", 0.0688, 0.119, 0.5614], ["O", 0.7358, 0.1054, 0.8369], ["O", 0.1682, 0.9148, 0.6862], ["O", 0.8559, 0.2975, 0.6006], ["O", 0.6436, 0.5444, 0.7051], ["O", 0.7641, 0.9785, 0.7589], ["O", 0.797, 0.7077, 0.8961], ["O", 0.9815, 0.3774, 0.6663], ["O", 0.5265, 0.9643, 0.8305], ["O", 0.6517, 0.1008, 0.6134], ["N", 0.2942, 0.0151, 0.8409], ["O", 0.5174, 0.5646, 0.8054], ["Ti", 0.3957, 0.9094, 0.8436], ["Ti", 0.7321, 0.3266, 0.7571], ["O", 0.0189, 0.0026, 0.7251], ["O", 0.8866, 0.9604, 0.6688], ["Hf", 0.5793, 0.1931, 0.5737], ["O", 0.4022, 0.4244, 0.8455], ["O", 0.9414, 0.4478, 0.7582], ["N", 0.9355, 0.4936, 0.564], ["O", 0.267, 0.2415, 0.564], ["N", 0.937, 0.2778, 0.9642], ["Ti", 0.1353, 0.2744, 0.8547], ["O", 0.8356, 0.3789, 0.5081], ["O", 0.0905, 0.5747, 0.7779], ["Ti", 0.9601, 0.2082, 0.5926], ["O", 0.4712, 0.1999, 0.6225], ["O", 0.0705, 0.2601, 0.73], ["Ti", 0.7407, 0.1075, 0.7278], ["Hf", 0.8051, 0.0492, 0.628], ["O", 0.4404, 0.1433, 0.7901], ["Ti", 0.3814, 0.63, 0.8233], ["O", 0.7861, 0.5839, 0.7882], ["Ti", 0.526, 0.4113, 0.8173], ["O", 0.3831, 0.8591, 0.6793], ["O", 0.5077, 0.5748, 0.5424], ["N", 0.1741, 0.5175, 0.5892], ["O", 0.7926, 0.8142, 0.7087], ["Hf", 0.6853, 0.8145, 0.9041], ["O", 0.7243, 0.6867, 0.6181], ["O", 0.7895, 0.9083, 0.9416], ["O", 0.1887, 0.2035, 0.8063], ["O", 0.1602, 0.1433, 0.8975], ["O", 0.0028, 0.2646, 0.8066], ["Ti", 0.1951, 0.6752, 0.5906], ["N", 0.993, 0.2671, 0.8856], ["O", 0.113, 0.9367, 0.8844], ["O", 0.5326, 0.8868, 0.7542], ["Ti", 0.8523, 0.6103, 0.5965], ["Ti", 0.0094, 0.8025, 0.5769], ["N", 0.4181, 0.7753, 0.811], ["N", 0.3593, 0.2924, 0.7032], ["O", 0.2037, 0.28, 0.6449], ["O", 0.7779, 0.167, 0.6721], ["Ti", 0.5457, 0.0688, 0.6572], ["O", 0.1378, 0.2097, 0.9749], ["O", 0.0868, 0.6499, 0.8885], ["O", 0.3585, 0.9077, 0.5204], ["Hf", 0.4931, 0.2227, 0.7357], ["O", 0.908, 0.6104, 0.7101], ["O", 0.4262, 0.8953, 0.9802], ["Ti", 0.2076, 0.2755, 0.7006], ["O", 0.8666, 0.0951, 0.572], ["O", 0.4423, 0.0924, 0.6983], ["N", 0.2075, 0.4186, 0.7334], ["O", 0.5424, 0.1143, 0.9731], ["O", 0.9906, 0.8243, 0.9572], ["N", 0.6682, 0.5179, 0.8669], ["O", 0.0974, 0.73, 0.6262], ["Ti", 0.1005, 0.6677, 0.8333], ["Ti", 0.4769, 0.0252, 0.9315], ["Ti", 0.2383, 0.0103, 0.8936], ["O", 0.6407, 0.4301, 0.7749], ["Ti", 0.8845, 0.4732, 0.68], ["O", 0.6649, 0.7539, 0.7734], ["O", 0.9467, 0.8936, 0.5317], ["O", 0.9702, 0.5649, 0.6367], ["Ti", 0.2578, 0.2125, 0.9411], ["Hf", 0.0798, 0.3864, 0.7747], ["O", 0.3145, 0.7616, 0.6013], ["Ti", 0.0416, 0.4555, 0.6024], ["O", 0.7251, 0.5505, 0.5638], ["Ti", 0.6532, 0.8759, 0.7196], ["O", 0.2042, 0.0705, 0.6369], ["Ti", 0.7652, 0.8066, 0.6456], ["O", 0.1192, 0.0058, 0.792], ["O", 0.2296, 0.1306, 0.7227], ["Ti", 0.1182, 0.5645, 0.9342], ["O", 0.7924, 0.483, 0.6344], ["O", 0.4957, 0.6751, 0.7279], ["O", 0.258, 0.3102, 0.8935], ["N", 0.7903, 0.3665, 0.7017], ["Ti", 0.0368, 0.9287, 0.8334], ["N", 0.565, 0.3162, 0.6878], ["O", 0.8912, 0.7119, 0.5576], ["O", 0.5082, 0.1121, 0.8874], ["O", 0.5902, 0.7329, 0.8594], ["Hf", 0.6344, 0.5958, 0.7638], ["Ti", 0.5574, 0.6104, 0.8969], ["O", 0.8035, 0.3248, 0.8043], ["Hf", 0.3727, 0.4263, 0.9062], ["O", 0.5439, 0.7995, 0.5803], ["Ti", 0.4312, 0.8084, 0.6249], ["Hf", 0.8183, 0.5941, 0.8552], ["N", 0.5543, 0.0465, 0.5442], ["O", 0.2579, 0.5055, 0.9377], ["O", 0.5782, 0.5118, 0.6334]]}, "structure_after_r2scan": {"lattice_angstrom": [[12.697, 0.0, 0.0], [0.0, 12.697, 0.0], [0.0, 0.0, 31.916]], "sites_fractional": [["Ga", 0.9658, 0.0359, 0.5307], ["In", 0.2791, 0.2795, 0.4919], ["Ga", 0.9489, 0.4777, 0.5035], ["In", 0.2455, 0.8121, 0.4988], ["Ga", 0.4754, 0.9827, 0.5011], ["In", 0.7436, 0.2693, 0.4749], ["Ga", 0.4451, 0.5087, 0.4994], ["In", 0.828, 0.7922, 0.5027], ["Sb", 0.1014, 0.3736, 0.4545], ["Sb", 0.3914, 0.1277, 0.447], ["Sb", 0.0962, 0.9032, 0.446], ["Sb", 0.3598, 0.6495, 0.4496], ["Sb", 0.5882, 0.3973, 0.4434], ["Sb", 0.8901, 0.1166, 0.4543], ["Sb", 0.6234, 0.8662, 0.4575], ["Sb", 0.8943, 0.6307, 0.4481], ["Ga", 0.0011, 0.2467, 0.4002], ["In", 0.2503, 0.0014, 0.3984], ["Ga", 0.0127, 0.757, 0.3976], ["In", 0.2427, 0.5002, 0.4019], ["Ga", 0.5008, 0.2528, 0.3956], ["In", 0.7474, 0.9933, 0.4023], ["Ga", 0.5027, 0.7479, 0.401], ["In", 0.7497, 0.5064, 0.3994], ["Sb", 0.1164, 0.125, 0.3481], ["Sb", 0.3836, 0.375, 0.3481], ["Sb", 0.1164, 0.625, 0.3481], ["Sb", 0.3836, 0.875, 0.3481], ["Sb", 0.6164, 0.125, 0.3481], ["Sb", 0.8836, 0.375, 0.3481], ["Sb", 0.6164, 0.625, 0.3481], ["Sb", 0.8836, 0.875, 0.3481], ["Ga", 0.0, 0.0, 0.2984], ["In", 0.25, 0.25, 0.2984], ["Ga", 0.0, 0.5, 0.2984], ["In", 0.25, 0.75, 0.2984], ["Ga", 0.5, 0.0, 0.2984], ["In", 0.75, 0.25, 0.2984], ["Ga", 0.5, 0.5, 0.2984], ["In", 0.75, 0.75, 0.2984], ["Sb", 0.1164, 0.375, 0.2486], ["Sb", 0.3836, 0.125, 0.2486], ["Sb", 0.1164, 0.875, 0.2486], ["Sb", 0.3836, 0.625, 0.2486], ["Sb", 0.6164, 0.375, 0.2486], ["Sb", 0.8836, 0.125, 0.2486], ["Sb", 0.6164, 0.875, 0.2486], ["Sb", 0.8836, 0.625, 0.2486], ["Ga", 0.0, 0.25, 0.1989], ["In", 0.25, 0.0, 0.1989], ["Ga", 0.0, 0.75, 0.1989], ["In", 0.25, 0.5, 0.1989], ["Ga", 0.5, 0.25, 0.1989], ["In", 0.75, 0.0, 0.1989], ["Ga", 0.5, 0.75, 0.1989], ["In", 0.75, 0.5, 0.1989], ["Sb", 0.1164, 0.125, 0.1492], ["Sb", 0.3836, 0.375, 0.1492], ["Sb", 0.1164, 0.625, 0.1492], ["Sb", 0.3836, 0.875, 0.1492], ["Sb", 0.6164, 0.125, 0.1492], ["Sb", 0.8836, 0.375, 0.1492], ["Sb", 0.6164, 0.625, 0.1492], ["Sb", 0.8836, 0.875, 0.1492], ["Ga", 0.9982, 0.9993, 0.0979], ["In", 0.2437, 0.2548, 0.1017], ["Ga", 0.9954, 0.5071, 0.0998], ["In", 0.2595, 0.7397, 0.0959], ["Ga", 0.5027, 0.9978, 0.1006], ["In", 0.7522, 0.2445, 0.0966], ["Ga", 0.5004, 0.5014, 0.0964], ["In", 0.7522, 0.7495, 0.0978], ["Sb", 0.1215, 0.3883, 0.0511], ["Sb", 0.3801, 0.125, 0.0566], ["Sb", 0.13, 0.8793, 0.0485], ["Sb", 0.3983, 0.6241, 0.0392], ["Sb", 0.6036, 0.3614, 0.0448], ["Sb", 0.8707, 0.1061, 0.044], ["Sb", 0.6111, 0.8704, 0.0484], ["Sb", 0.886, 0.628, 0.0443], ["Ga", 0.9977, 0.2547, 0.0145], ["In", 0.2929, 0.979, 0.0013], ["Ga", 0.0293, 0.7441, 0.0006], ["In", 0.2954, 0.4473, 0.0003], ["Ga", 0.4711, 0.2342, 0.9958], ["In", 0.6918, 0.003, 0.9848], ["Ga", 0.5051, 0.7766, 0.9834], ["In", 0.7461, 0.4905, 0.0018], ["O", 0.3883, 0.4051, 0.6092], ["O", 0.5803, 0.2964, 0.8473], ["Ti", 0.6673, 0.3989, 0.8965], ["O", 0.4958, 0.96, 0.6255], ["N", 0.368, 0.3134, 0.963], ["Ti", 0.6701, 0.4008, 0.6588], ["O", 0.0747, 0.3073, 0.5861], ["O", 0.7125, 0.8815, 0.8423], ["N", 0.3176, 0.0729, 0.9433], ["Hf", 0.8615, 0.2212, 0.8415], ["O", 0.9119, 0.9114, 0.8663], ["N", 0.3422, 0.4181, 0.5216], ["O", 0.4829, 0.6741, 0.6362], ["Hf", 0.1466, 0.8752, 0.7475], ["Ti", 0.9062, 0.8927, 0.7297], ["O", 0.3384, 0.5567, 0.763], ["Hf", 0.2889, 0.0856, 0.7841], ["Ti", 0.2822, 0.4002, 0.5733], ["O", 0.5302, 0.4516, 0.9186], ["O", 0.3674, 0.9054, 0.8985], ["Ti", 0.1761, 0.1855, 0.5981], ["O", 0.135, 0.6086, 0.6932], ["O", 0.7621, 0.4363, 0.9416], ["O", 0.6271, 0.809, 0.6722], ["Ti", 0.2016, 0.5945, 0.7428], ["Ti", 0.9275, 0.9185, 0.9251], ["Hf", 0.5952, 0.6258, 0.5874], ["Hf", 0.0283, 0.1299, 0.7687], ["Ti", 0.0191, 0.6831, 0.6721], ["Hf", 0.3032, 0.002, 0.6866], ["O", 0.2395, 0.6298, 0.8269], ["Ti", 0.9017, 0.2399, 0.6885], ["O", 0.4149, 0.4844, 0.6874], ["Ti", 0.921, 0.5826, 0.7656], ["O", 0.9377, 0.0753, 0.8216], ["O", 0.6766, 0.2761, 0.5359], ["N", 0.5839, 0.7022, 0.9414], ["Hf", 0.7702, 0.3953, 0.5661], ["Ti", 0.3538, 0.4245, 0.735], ["N", 0.7418, 0.9082, 0.6044], ["Ti", 0.8216, 0.9658, 0.8174], ["O", 0.9642, 0.0513, 0.9386], ["O", 0.4133, 0.6051, 0.8817], ["O", 0.7808, 0.2956, 0.8877], ["O", 0.1085, 0.8012, 0.8117], ["Ti", 0.6035, 0.9391, 0.5827], ["N", 0.6484, 0.1941, 0.7566], ["N", 0.9269, 0.8882, 0.7875], ["O", 0.4469, 0.3494, 0.7712], ["O", 0.1374, 0.3993, 0.8309], ["Hf", 0.3992, 0.803, 0.7414], ["O", 0.9486, 0.6491, 0.8189], ["O", 0.8962, 0.4768, 0.8734], ["Ti", 0.5176, 0.5827, 0.6797], ["Ti", 0.4432, 0.327, 0.6535], ["N", 0.9796, 0.1474, 0.6448], ["O", 0.1156, 0.6416, 0.9793], ["N", 0.654, 0.0124, 0.6904], ["O", 0.0167, 0.7913, 0.7159], ["N", 0.8799, 0.1668, 0.7393], ["Hf", 0.5732, 0.1311, 0.8336], ["O", 0.0327, 0.9237, 0.6047], ["N", 0.3029, 0.9428, 0.7492], ["O", 0.0153, 0.466, 0.9401], ["O", 0.6561, 0.3286, 0.6091], ["Ti", 0.5912, 0.8237, 0.8123], ["O", 0.2413, 0.7395, 0.7437], ["Ti", 0.9053, 0.3756, 0.9184], ["O", 0.91, 0.7449, 0.6349], ["Hf", 0.0547, 1.0, 0.6568], ["Ti", 0.0229, 0.1826, 0.933], ["N", 0.1348, 0.7481, 0.5472], ["O", 0.5909, 0.932, 0.9311], ["O", 0.0725, 0.1185, 0.5598], ["O", 0.7341, 0.1042, 0.8358], ["O", 0.1722, 0.9118, 0.6851], ["O", 0.8607, 0.2961, 0.5975], ["O", 0.6454, 0.5409, 0.7042], ["O", 0.7621, 0.975, 0.7589], ["O", 0.7966, 0.7059, 0.8957], ["O", 0.9833, 0.3714, 0.6659], ["O", 0.5261, 0.9596, 0.8301], ["O", 0.6572, 0.0955, 0.6122], ["N", 0.2971, 0.0106, 0.8397], ["O", 0.5161, 0.563, 0.805], ["Ti", 0.3957, 0.9029, 0.8439], ["Ti", 0.728, 0.3264, 0.7556], ["O", 0.0234, 0.9995, 0.724], ["O", 0.8906, 0.9545, 0.668], ["Hf", 0.5851, 0.192, 0.5738], ["O", 0.3984, 0.4272, 0.8442], ["O", 0.9395, 0.4452, 0.754], ["N", 0.9397, 0.4928, 0.5634], ["O", 0.2699, 0.2425, 0.5626], ["N", 0.9329, 0.2744, 0.9627], ["Ti", 0.1314, 0.27, 0.8531], ["O", 0.8344, 0.3851, 0.5065], ["O", 0.0865, 0.5683, 0.7768], ["Ti", 0.9623, 0.2044, 0.5913], ["O", 0.478, 0.1998, 0.6218], ["O", 0.0699, 0.2545, 0.729], ["Ti", 0.7435, 0.104, 0.7277], ["Hf", 0.8107, 0.0471, 0.628], ["O", 0.4417, 0.1406, 0.7896], ["Ti", 0.3822, 0.6264, 0.823], ["O", 0.7843, 0.5786, 0.7869], ["Ti", 0.5218, 0.4086, 0.8165], ["O", 0.3855, 0.8556, 0.6781], ["O", 0.5162, 0.5736, 0.5412], ["N", 0.1767, 0.5149, 0.5873], ["O", 0.7958, 0.8118, 0.7085], ["Hf", 0.6845, 0.8115, 0.904], ["O", 0.7294, 0.6857, 0.618], ["O", 0.7876, 0.9098, 0.9404], ["O", 0.1817, 0.1955, 0.804], ["O", 0.1614, 0.14, 0.895], ["O", 0.0001, 0.2628, 0.8059], ["Ti", 0.1993, 0.6738, 0.589], ["N", 0.993, 0.2662, 0.8847], ["O", 0.1161, 0.9308, 0.883], ["O", 0.5347, 0.8834, 0.7532], ["Ti", 0.8579, 0.6102, 0.5971], ["Ti", 0.0128, 0.8006, 0.5764], ["N", 0.4173, 0.7712, 0.8097], ["N", 0.3605, 0.2883, 0.7009], ["O", 0.2009, 0.2789, 0.6443], ["O", 0.7805, 0.1643, 0.6718], ["Ti", 0.5502, 0.0692, 0.6568], ["O", 0.1383, 0.2106, 0.972], ["O", 0.0871, 0.6431, 0.8866], ["O", 0.3632, 0.9091, 0.5191], ["Hf", 0.4933, 0.2202, 0.7351], ["O", 0.91, 0.6092, 0.7087], ["O", 0.4252, 0.8989, 0.9781], ["Ti", 0.2078, 0.2716, 0.6997], ["O", 0.8695, 0.091, 0.5709], ["O", 0.4452, 0.0907, 0.6974], ["N", 0.2067, 0.4122, 0.7324], ["O", 0.5425, 0.1137, 0.9723], ["O", 0.9889, 0.8199, 0.955], ["N", 0.6675, 0.5188, 0.8663], ["O", 0.1024, 0.7264, 0.6252], ["Ti", 0.0989, 0.6619, 0.8315], ["Ti", 0.4755, 0.0219, 0.9335], ["Ti", 0.2387, 0.0064, 0.8926], ["O", 0.6356, 0.4283, 0.7743], ["Ti", 0.8889, 0.4678, 0.6806], ["O", 0.6651, 0.7495, 0.7735], ["O", 0.9476, 0.8917, 0.5309], ["O", 0.9762, 0.5604, 0.6367], ["Ti", 0.2573, 0.2109, 0.9393], ["Hf", 0.0766, 0.3827, 0.773], ["O", 0.3205, 0.7589, 0.5989], ["Ti", 0.0455, 0.453, 0.6017], ["O", 0.731, 0.552, 0.5634], ["Ti", 0.6567, 0.8751, 0.7196], ["O", 0.2049, 0.0698, 0.6356], ["Ti", 0.7696, 0.8055, 0.6456], ["O", 0.1213, 0.9999, 0.7916], ["O", 0.2324, 0.1271, 0.7218], ["Ti", 0.1152, 0.5623, 0.9338], ["O", 0.7973, 0.4799, 0.6343], ["O", 0.4972, 0.6701, 0.7265], ["O", 0.2584, 0.3073, 0.8913], ["N", 0.7918, 0.3624, 0.7012], ["Ti", 0.0381, 0.9229, 0.8329], ["N", 0.5677, 0.3162, 0.6875], ["O", 0.8966, 0.7092, 0.557], ["O", 0.5048, 0.106, 0.8873], ["O", 0.5884, 0.7323, 0.8594], ["Hf", 0.6317, 0.5933, 0.7629], ["Ti", 0.5539, 0.6078, 0.8973], ["O", 0.8025, 0.321, 0.8019], ["Hf", 0.3682, 0.4238, 0.9054], ["O", 0.5481, 0.8002, 0.5799], ["Ti", 0.4359, 0.8061, 0.6238], ["Hf", 0.8186, 0.5934, 0.8542], ["N", 0.5612, 0.045, 0.5437], ["O", 0.2541, 0.503, 0.9361], ["O", 0.5829, 0.5098, 0.6318]]}, "definitions": "The barrier for holes is the channel's valence edge less the insulator's, and that for electrons is the insulator's conduction edge less the channel's. By our own rule, the glass's valence edge passes over one filled level for every 20 anions, which in oxides usually puts it 0.2 to 0.7 eV under the highest, and with nitrogen can put it further. Its conduction edge passes over up to as many empty levels that are spread over fewer than ten atoms.", "notes_on_the_results": {"caveats": ["The channel has next to no gap in this calculation, and any that the real one has would lower the barrier for electrons."]}, "run_times": ["r²SCAN and HSE06 on the channel's crystal in our DFT code (8 atoms): 296 s on 16 vCPUs (Intel Xeon).", "melt, quench and vibrations of the glass with PET-MAD, 6 runs (104 atoms): 1,839 to 2,448 s each on 4 vCPUs (AMD EPYC).", "r²SCAN relaxation of the glass in our DFT code, 6 runs (104 atoms): 290 to 1,022 s each on 16 vCPUs (AMD EPYC, Intel Xeon).", "levels of the glass in our DFT code, once with HSE06 and twice with dielectric-dependent PBE0, 6 runs (104 atoms): 372 to 764 s each on 16 vCPUs (AMD EPYC, Intel Xeon).", "melt and quench of the insulator on the channel with PET-MAD, 10 runs (268 atoms): 1,171 to 1,939 s each on 16 vCPUs (AMD EPYC).", "r²SCAN relaxation of the stack in our DFT code, 10 runs (268 atoms): 574 to 1,452 s each on 16 vCPUs (AMD EPYC, Intel Xeon)."]}